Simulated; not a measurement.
{"material": "PdBi₂ on InAs(001)", "family": "metallic compounds on III–V and II–VI semiconductors", "design": {"semiconductor": "InAs", "face": "(001)", "contact": "PdBi2"}, "name": "PdBi₂ on InAs(001)", "semiconductor": "InAs", "semiconductor_face": "(001)", "contact": "PdBi2", "contact_structure": "relaxed from COD 9012855", "contact_space_group": "C2/m", "spin": "none, so any magnetic order is left out", "terminating_element": null, "segregated_element": null, "method": "Periodic cells of alternating semiconductor and contact, each with two interfaces and its own orientation of the contact, which takes the strain. The learned potential PET-MAD chose each cell's endings and arrangement. Our DFT code then relaxed all but the semiconductor's middle in r²SCAN (PAW, 480 eV). A barrier joins r²SCAN's Fermi level to the bulk's HSE06 band edges through the electrostatic potential in that middle, with spin–orbit coupling in the valence edge. It and the interface energy are means of the cell's two interfaces. The interface energy is against the bulk semiconductor and the strained contact, whose strain energy is the learned potential's, at the chemical potentials given, which are in the middle of any range that is left free, and against the pure element for any added atoms. That with no reservoir has each cell at the potentials that favour it least, of those that the two crystals allow. A relaxation has settled once its forces are under 0.12 eV/Å and the next step promises under 0.03 eV, or once they are under 0.35 eV/Å and two steps have gained under 0.03 eV.", "check_against_measurements": {"summary": "This method failed its comparison with measurements on such contacts. Against 47 published barriers of cleanly laid contacts on III–V crystals, nearly all pure metals and two on an antimony-covered face, it was 0.30 eV off (root mean square), and 0.19 eV too low on average. The difference between two contacts on one crystal was 0.22 eV off, which is worse than the 0.17 eV of predicting none, though the difference between two semiconductors under one metal did beat that. These compounds, the ordered alloys and interface energies are unchecked. So these values are this method's, and aren't known to be a real contact's.", "properties": {}}, "notes": ["arsenic's chemical potential is against its layers as r²SCAN relaxed them, which lie much further apart than in grey arsenic", "every interface is clean and at 0 K; the search lets the outer 3 to 4 Å of each crystal mix, which for a reactive metal can take up most or all of the contact, as that may be only 11 Å thick", "the search is short and can miss the lowest arrangement, and the barriers have no image lowering or band bending", "the k-mesh is shifted to leave out the zone's centre, so states at a band's very edge aren't sampled; a negative barrier means that the Fermi level lies in the band, and its size is rough", "VASP supplied the band edges' small steps from the k-mesh to the true extrema, and the spin–orbit shift"], "caution": "Some of these results are doubtful; see the notes after them.", "electron_barrier_eV": -0.38, "hole_barrier_eV": 0.63, "hse06_band_gap_eV": 0.25, "interface_energy_J_per_m2": 0.61, "interface_energy_with_no_reservoir_J_per_m2": 0.84, "values_are": "means over the cells", "cells_without_a_result": 0, "barrier_standard_error_eV": 0.07, "barrier_standard_error_is": "from the 0.14 eV by which such a contact's cells usually scatter", "chemical_potentials_against_the_elements_eV": {"In": -0.39, "As": -0.39, "Pd": -0.3, "Bi": -0.15}, "cells": [{"contact_face": "(10-1)", "contact_strains_percent": [1.1, 0.4], "area_angstrom2": 111.9, "formula": "As48Bi41In54Pd20", "electron_barrier_eV": -0.32, "hole_barrier_eV": 0.57, "interface_energy_J_per_m2": 0.57, "k_mesh": [4, 2, 1], "largest_force_eV_per_angstrom": 0.059, "relaxation_settled": true, "thickest_mixed_layer_angstrom": 0.0, "contact_atoms": 61, "contact_atoms_over_3.6_angstrom_from_the_semiconductors": 40, "structure_from_the_learned_potential": {"lattice_angstrom": [[8.638, 0.0, 0.0], [0.0, 12.957, 0.0], [-4.295, 0.833, 40.479]], "species": ["Bi", "Bi", "Pd", "Pd", "Pd", "Pd", "Bi", "Bi", "Bi", "Bi", "Bi", "Bi", "Pd", "Pd", "Bi", "Bi", "Bi", "In", "In", "In", "In", "In", "In", "As", "As", "As", "As", "As", "As", "In", "In", "In", "In", "In", "In", "As", "As", "As", "As", "As", "As", "In", "In", "In", "In", "In", "In", "As", "As", "As", "As", "As", "As", "In", "In", "In", "In", "In", "In", "As", "As", "As", "As", "As", "As", "In", "In", "In", "In", "In", "In", "As", "As", "As", "As", "As", "As", "In", "In", "In", "In", "In", "In", "As", "As", "As", "As", "As", "As", "In", "In", "In", "In", "In", "In", "As", "As", "As", "As", "As", "As", "In", "In", "In", "In", "In", "In", "As", "As", "As", "As", "As", "As", "In", "In", "In", "In", "In", "In", "Pd", "Pd", "Bi", "Bi", "Bi", "Bi", "Bi", "Bi", "Bi", "Bi", "Pd", "Pd", "Pd", "Pd", "Bi", "Bi", "Bi", "Bi", "Bi", "Bi", "Bi", "Bi", "Pd", "Pd", "Pd", "Pd", "Bi", "Bi", "Bi", "Bi", "Bi", "Bi", "Bi", "Bi", "Pd", "Pd", "Pd", "Pd", "Bi", "Bi", "Bi", "Bi", "Bi", "Bi"], "cartesian_positions_angstrom": [[2.212, 4.893, -16.566], [6.415, 4.892, -16.561], [4.3, 10.698, -15.997], [8.618, 10.678, -15.999], [8.634, 3.823, -15.156], [4.314, 3.6, -15.155], [2.148, 9.406, -14.707], [6.45, 9.407, -14.707], [2.031, 2.01, -14.312], [6.595, 2.007, -14.317], [8.635, 6.511, -13.86], [4.32, 6.615, -13.655], [2.214, 4.832, -13.677], [6.42, 4.825, -13.668], [8.642, 11.846, -13.483], [4.324, 11.833, -13.463], [4.315, 3.381, -12.364], [2.15, 10.861, -11.596], [6.492, 10.861, -11.596], [1.927, 6.347, -11.438], [6.711, 6.344, -11.436], [7.204, 2.159, -11.318], [1.432, 2.152, -11.303], [2.151, 8.633, -10.116], [6.486, 8.632, -10.116], [6.483, 12.94, -9.94], [2.162, 12.936, -9.934], [2.102, 4.287, -9.799], [6.537, 4.284, -9.799], [4.318, 8.638, -8.51], [-0.001, 8.664, -8.503], [4.323, -0.002, -8.405], [8.638, 12.889, -8.384], [4.319, 4.312, -8.336], [0.0, 4.34, -8.205], [4.32, 2.136, -6.865], [4.32, 6.519, -6.904], [4.32, 10.769, -6.92], [0.001, 2.099, -6.854], [0.001, 6.568, -6.865], [0.001, 10.746, -6.879], [6.478, 10.797, -5.344], [6.478, 2.16, -5.344], [6.478, 6.478, -5.344], [2.16, 10.797, -5.344], [2.16, 2.16, -5.344], [2.16, 6.478, -5.344], [6.478, 0.0, -3.818], [6.478, 4.319, -3.818], [6.478, 8.638, -3.818], [2.16, 0.0, -3.818], [2.16, 4.319, -3.818], [2.16, 8.638, -3.818], [0.0, 8.638, -2.29], [0.0, 0.0, -2.29], [0.0, 4.319, -2.29], [4.319, 8.638, -2.29], [4.319, 0.0, -2.29], [4.319, 4.319, -2.29], [0.0, 10.797, -0.764], [0.0, 2.16, -0.764], [0.0, 6.478, -0.764], [4.319, 10.797, -0.764], [4.319, 2.16, -0.764], [4.319, 6.478, -0.764], [2.16, 6.478, 0.764], [2.16, 10.797, 0.764], [2.16, 2.16, 0.764], [6.478, 6.478, 0.764], [6.478, 10.797, 0.764], [6.478, 2.16, 0.764], [2.16, 8.638, 2.29], [2.16, 0.0, 2.29], [2.16, 4.319, 2.29], [6.478, 8.638, 2.29], [6.478, 0.0, 2.29], [6.478, 4.319, 2.29], [4.319, 4.319, 3.818], [4.319, 8.638, 3.818], [4.319, 0.0, 3.818], [0.0, 4.319, 3.818], [0.0, 8.638, 3.818], [0.0, 0.0, 3.818], [4.319, 6.478, 5.344], [4.319, 10.797, 5.344], [4.319, 2.16, 5.344], [0.0, 6.478, 5.344], [0.0, 10.797, 5.344], [0.0, 2.16, 5.344], [6.481, 2.154, 6.858], [6.478, 6.457, 6.865], [6.478, 10.836, 6.868], [2.155, 2.155, 6.857], [2.158, 6.457, 6.865], [2.158, 10.836, 6.868], [6.48, 8.649, 8.353], [2.159, 8.65, 8.353], [2.153, 4.287, 8.406], [6.484, 4.286, 8.407], [2.148, 0.034, 8.443], [6.493, 0.033, 8.443], [4.319, 8.681, 9.846], [0.0, 8.684, 9.849], [4.318, 4.289, 9.908], [8.637, 4.306, 9.933], [4.32, 0.065, 9.948], [0.001, 0.039, 10.001], [4.311, 6.513, 11.352], [4.319, 10.827, 11.397], [8.63, 6.538, 11.384], [8.638, 10.782, 11.465], [4.314, 2.168, 11.611], [8.633, 2.173, 11.628], [6.475, 5.838, 12.736], [2.145, 5.84, 12.738], [2.186, 10.696, 12.937], [6.451, 10.693, 12.938], [2.17, 2.982, 13.041], [6.459, 2.98, 13.041], [8.637, 1.903, 14.374], [4.318, 1.852, 14.404], [2.682, 8.21, 14.559], [5.962, 8.209, 14.566], [6.525, 0.088, 14.9], [2.112, 0.088, 14.902], [4.32, 4.65, 15.354], [8.638, 4.686, 15.315], [0.003, 10.132, 15.884], [4.32, 10.604, 16.114], [6.485, 2.95, 15.955], [2.152, 2.951, 15.955], [2.193, 8.911, 17.209], [6.452, 8.91, 17.214], [4.32, 1.786, 17.361], [8.639, 1.806, 17.381], [0.003, 7.174, 17.728], [4.321, 7.164, 17.847], [2.084, 11.856, 18.079], [6.563, 11.857, 18.076], [6.481, 4.394, 18.412], [2.179, 4.393, 18.412], [0.005, 10.04, 18.776], [4.324, 10.103, 18.871], [0.01, 3.23, 19.88], [4.329, 3.224, 19.881], [2.158, 8.925, 20.296], [6.491, 8.925, 20.297], [6.478, 1.464, 20.566], [2.177, 1.464, 20.564], [0.011, 6.05, 20.821], [4.329, 6.067, 20.884], [4.33, 11.528, 21.353], [0.008, 11.501, 21.326], [6.483, 4.264, 21.498], [2.174, 4.265, 21.499], [6.498, 10.421, 22.826], [2.156, 10.423, 22.824], [0.01, 3.039, 22.892], [4.329, 3.107, 22.946], [4.326, 8.683, 23.416], [0.009, 8.663, 23.545], [6.488, 0.273, 23.663], [2.163, 0.272, 23.658]]}, "structure_relaxed_in_r2scan": {"lattice_angstrom": [[8.638, 0.0, 0.0], [0.0, 12.957, 0.0], [-4.301, 0.848, 40.497]], "species": ["Bi", "Bi", "Pd", "Pd", "Pd", "Pd", "Bi", "Bi", "Bi", "Bi", "Bi", "Bi", "Pd", "Pd", "Bi", "Bi", "Bi", "In", "In", "In", "In", "In", "In", "As", "As", "As", "As", "As", "As", "In", "In", "In", "In", "In", "In", "As", "As", "As", "As", "As", "As", "In", "In", "In", "In", "In", "In", "As", "As", "As", "As", "As", "As", "In", "In", "In", "In", "In", "In", "As", "As", "As", "As", "As", "As", "In", "In", "In", "In", "In", "In", "As", "As", "As", "As", "As", "As", "In", "In", "In", "In", "In", "In", "As", "As", "As", "As", "As", "As", "In", "In", "In", "In", "In", "In", "As", "As", "As", "As", "As", "As", "In", "In", "In", "In", "In", "In", "As", "As", "As", "As", "As", "As", "In", "In", "In", "In", "In", "In", "Pd", "Pd", "Bi", "Bi", "Bi", "Bi", "Bi", "Bi", "Bi", "Bi", "Pd", "Pd", "Pd", "Pd", "Bi", "Bi", "Bi", "Bi", "Bi", "Bi", "Bi", "Bi", "Pd", "Pd", "Pd", "Pd", "Bi", "Bi", "Bi", "Bi", "Bi", "Bi", "Bi", "Bi", "Pd", "Pd", "Pd", "Pd", "Bi", "Bi", "Bi", "Bi", "Bi", "Bi"], "cartesian_positions_angstrom": [[2.23, 4.852, -16.562], [6.397, 4.852, -16.562], [4.307, 10.66, -16.049], [8.627, 10.649, -16.012], [8.634, 3.858, -15.107], [4.314, 3.561, -15.141], [2.171, 9.403, -14.697], [6.443, 9.404, -14.698], [2.043, 2.041, -14.334], [6.586, 2.04, -14.335], [8.635, 6.499, -13.841], [4.316, 6.745, -13.73], [2.256, 4.867, -13.687], [6.375, 4.867, -13.688], [8.639, 11.803, -13.462], [4.32, 11.801, -13.483], [4.315, 3.361, -12.361], [2.169, 10.846, -11.624], [6.477, 10.847, -11.624], [1.987, 6.37, -11.458], [6.646, 6.37, -11.458], [7.215, 2.156, -11.339], [1.421, 2.155, -11.337], [2.162, 8.644, -10.096], [6.473, 8.645, -10.096], [6.483, 12.932, -9.943], [2.155, 12.931, -9.942], [2.108, 4.297, -9.806], [6.528, 4.297, -9.806], [4.318, 8.649, -8.498], [-0.001, 8.662, -8.513], [4.32, 0.002, -8.427], [8.638, 12.873, -8.406], [4.319, 4.317, -8.34], [-0.001, 4.339, -8.225], [4.319, 2.138, -6.855], [4.319, 6.522, -6.89], [4.319, 10.783, -6.9], [0.0, 2.093, -6.85], [-0.0, 6.567, -6.856], [-0.0, 10.744, -6.868], [6.478, 10.797, -5.344], [6.478, 2.16, -5.344], [6.478, 6.478, -5.344], [2.16, 10.797, -5.344], [2.16, 2.16, -5.344], [2.16, 6.478, -5.344], [6.478, 0.0, -3.818], [6.478, 4.319, -3.818], [6.478, 8.638, -3.818], [2.16, 0.0, -3.818], [2.16, 4.319, -3.818], [2.16, 8.638, -3.818], [0.0, 8.638, -2.29], [0.0, 0.0, -2.29], [0.0, 4.319, -2.29], [4.319, 8.638, -2.29], [4.319, 0.0, -2.29], [4.319, 4.319, -2.29], [0.0, 10.797, -0.764], [0.0, 2.16, -0.764], [0.0, 6.478, -0.764], [4.319, 10.797, -0.764], [4.319, 2.16, -0.764], [4.319, 6.478, -0.764], [2.16, 6.478, 0.764], [2.16, 10.797, 0.764], [2.16, 2.16, 0.764], [6.478, 6.478, 0.764], [6.478, 10.797, 0.764], [6.478, 2.16, 0.764], [2.16, 8.638, 2.29], [2.16, 0.0, 2.29], [2.16, 4.319, 2.29], [6.478, 8.638, 2.29], [6.478, 0.0, 2.29], [6.478, 4.319, 2.29], [4.319, 4.319, 3.818], [4.319, 8.638, 3.818], [4.319, 0.0, 3.818], [0.0, 4.319, 3.818], [0.0, 8.638, 3.818], [0.0, 0.0, 3.818], [4.319, 6.478, 5.344], [4.319, 10.797, 5.344], [4.319, 2.16, 5.344], [0.0, 6.478, 5.344], [0.0, 10.797, 5.344], [0.0, 2.16, 5.344], [6.483, 2.154, 6.867], [6.479, 6.459, 6.875], [6.479, 10.841, 6.873], [2.155, 2.154, 6.867], [2.159, 6.46, 6.875], [2.159, 10.841, 6.873], [6.477, 8.657, 8.342], [2.162, 8.657, 8.342], [2.149, 4.29, 8.4], [6.487, 4.289, 8.401], [2.145, 0.033, 8.439], [6.495, 0.033, 8.439], [4.319, 8.681, 9.856], [0.0, 8.688, 9.844], [4.318, 4.293, 9.921], [8.637, 4.316, 9.958], [4.32, 0.068, 9.956], [0.001, 0.043, 10.018], [4.316, 6.518, 11.344], [4.321, 10.834, 11.389], [8.635, 6.56, 11.376], [8.639, 10.785, 11.455], [4.318, 2.166, 11.598], [8.638, 2.171, 11.63], [6.482, 5.858, 12.752], [2.149, 5.859, 12.754], [2.189, 10.667, 12.949], [6.453, 10.667, 12.949], [2.188, 3.01, 13.051], [6.452, 3.009, 13.05], [8.64, 1.885, 14.364], [4.321, 1.799, 14.414], [2.701, 8.217, 14.579], [5.94, 8.217, 14.58], [6.542, 0.068, 14.905], [2.099, 0.067, 14.906], [4.322, 4.621, 15.408], [8.641, 4.639, 15.333], [0.004, 10.156, 15.936], [4.323, 10.627, 16.121], [6.484, 2.928, 15.956], [2.16, 2.929, 15.957], [2.195, 8.902, 17.232], [6.452, 8.901, 17.232], [4.322, 1.82, 17.408], [8.642, 1.851, 17.44], [0.005, 7.148, 17.785], [4.323, 7.152, 17.863], [2.05, 11.828, 18.077], [6.598, 11.827, 18.076], [6.47, 4.367, 18.418], [2.184, 4.367, 18.418], [0.005, 9.992, 18.793], [4.323, 10.127, 18.867], [0.008, 3.231, 19.916], [4.328, 3.203, 19.934], [2.172, 8.959, 20.324], [6.476, 8.959, 20.323], [6.486, 1.42, 20.574], [2.169, 1.421, 20.575], [0.008, 6.025, 20.845], [4.327, 6.055, 20.88], [4.326, 11.541, 21.356], [0.006, 11.485, 21.332], [6.478, 4.258, 21.479], [2.176, 4.258, 21.478], [6.478, 10.405, 22.87], [2.176, 10.408, 22.87], [0.008, 3.019, 22.888], [4.328, 3.154, 22.991], [4.327, 8.659, 23.426], [0.01, 8.663, 23.526], [6.483, 0.304, 23.636], [2.171, 0.304, 23.635]]}}, {"contact_face": "(111)", "contact_strains_percent": [0.8, -4.7], "area_angstrom2": 93.3, "formula": "As40Bi33In45Pd21", "electron_barrier_eV": -0.4, "hole_barrier_eV": 0.65, "interface_energy_J_per_m2": 0.62, "k_mesh": [4, 4, 1], "largest_force_eV_per_angstrom": 0.078, "relaxation_settled": true, "thickest_mixed_layer_angstrom": 0.1, "contact_atoms": 54, "contact_atoms_over_3.6_angstrom_from_the_semiconductors": 35, "structure_from_the_learned_potential": {"lattice_angstrom": [[4.319, 8.638, 0.0], [-8.638, 4.319, 0.0], [-1.614, -3.401, 40.404]], "species": ["Pd", "Pd", "Bi", "Bi", "Bi", "Bi", "Bi", "Bi", "Bi", "Bi", "Pd", "Pd", "Pd", "Pd", "In", "Pd", "In", "In", "In", "As", "As", "As", "As", "As", "In", "In", "In", "In", "In", "As", "As", "As", "As", "As", "In", "In", "In", "In", "In", "As", "As", "As", "As", "As", "In", "In", "In", "In", "In", "As", "As", "As", "As", "As", "In", "In", "In", "In", "In", "As", "As", "As", "As", "As", "In", "In", "In", "In", "In", "As", "As", "As", "As", "As", "In", "In", "In", "In", "In", "As", "As", "As", "As", "As", "In", "In", "In", "In", "In", "As", "As", "As", "As", "As", "In", "In", "In", "In", "In", "In", "Bi", "Pd", "Pd", "Pd", "Pd", "Bi", "Bi", "Bi", "Bi", "Bi", "Bi", "Bi", "Bi", "Pd", "Pd", "Pd", "Pd", "Bi", "Bi", "Bi", "Bi", "Bi", "Bi", "Bi", "Bi", "Pd", "Pd", "Pd", "Pd", "Bi", "Bi", "Bi", "Bi", "Bi", "Bi", "Bi", "Bi", "Pd", "Pd"], "cartesian_positions_angstrom": [[0.877, 7.061, -15.674], [-5.597, 4.826, -15.397], [-1.897, 6.951, -14.725], [-2.021, 10.732, -14.37], [-8.226, 5.041, -14.094], [0.314, 4.003, -13.9], [3.128, 6.393, -13.732], [0.858, 9.309, -13.652], [-5.182, 7.188, -13.61], [-3.333, 4.127, -13.682], [0.321, 6.639, -13.041], [-5.936, 4.314, -12.658], [-1.836, 8.615, -12.473], [-7.37, 6.592, -11.796], [-1.461, 2.068, -11.506], [-4.591, 9.094, -11.468], [-2.66, 10.897, -11.199], [-1.408, 6.284, -11.144], [1.852, 6.378, -10.905], [-6.576, 4.694, -10.178], [-6.604, 8.226, -10.013], [-2.186, 4.151, -9.919], [2.194, 8.707, -9.822], [-2.134, 8.551, -9.867], [-4.441, 4.383, -8.521], [-4.428, 8.558, -8.447], [-8.581, 4.286, -8.38], [-0.051, 4.284, -8.323], [0.042, 8.742, -8.299], [-0.023, 10.918, -6.883], [-4.32, 6.447, -6.883], [-4.313, 10.734, -6.916], [0.016, 2.116, -6.845], [0.004, 6.5, -6.888], [2.16, 6.478, -5.344], [-2.16, 2.16, -5.344], [-2.16, 6.478, -5.344], [-2.16, 10.797, -5.344], [-6.478, 6.478, -5.344], [2.16, 8.638, -3.818], [-2.16, 4.319, -3.818], [-2.16, 8.638, -3.818], [-6.478, 4.319, -3.818], [2.16, 4.319, -3.818], [-4.319, 8.638, -2.29], [0.0, 0.0, -2.29], [0.0, 4.319, -2.29], [0.0, 8.638, -2.29], [-4.319, 4.319, -2.29], [-4.319, 10.797, -0.764], [0.0, 2.16, -0.764], [0.0, 6.478, -0.764], [-4.319, 2.16, -0.764], [-4.319, 6.478, -0.764], [-2.16, 6.478, 0.764], [-2.16, 10.797, 0.764], [-6.478, 6.478, 0.764], [2.16, 6.478, 0.764], [-2.16, 2.16, 0.764], [-2.16, 8.638, 2.29], [-6.478, 4.319, 2.29], [2.16, 4.319, 2.29], [2.16, 8.638, 2.29], [-2.16, 4.319, 2.29], [0.0, 4.319, 3.818], [0.0, 8.638, 3.818], [-4.319, 4.319, 3.818], [-4.319, 8.638, 3.818], [4.319, 8.638, 3.818], [0.0, 6.478, 5.344], [-4.319, 2.16, 5.344], [-4.319, 6.478, 5.344], [-4.319, 10.797, 5.344], [0.0, 2.16, 5.344], [-6.489, 6.502, 6.858], [2.164, 6.469, 6.867], [-2.162, 2.168, 6.862], [-2.159, 6.504, 6.837], [-2.156, 10.789, 6.874], [-2.158, 4.356, 8.37], [-6.466, 4.337, 8.388], [2.202, 8.643, 8.399], [-2.148, 8.617, 8.424], [2.094, 4.316, 8.43], [-4.351, 8.622, 9.882], [-4.302, 4.376, 9.871], [0.051, 8.482, 9.895], [-8.591, 4.35, 9.923], [-0.084, 4.408, 9.97], [-4.257, 2.142, 11.321], [-4.423, 10.776, 11.395], [-0.062, 2.224, 11.478], [-4.309, 6.474, 11.557], [0.048, 6.477, 11.665], [-2.208, 10.121, 12.702], [-6.565, 7.136, 12.928], [-2.152, 1.56, 12.985], [-2.088, 7.298, 13.046], [2.242, 6.229, 13.238], [-4.407, 3.754, 13.628], [-7.629, 4.131, 14.063], [-4.234, 6.286, 14.261], [2.67, 8.383, 14.851], [-5.891, 8.577, 15.037], [-3.332, 2.022, 15.35], [-1.739, 10.824, 16.187], [0.258, 4.539, 16.194], [0.25, 8.0, 16.229], [-6.26, 5.881, 16.336], [-3.431, 7.954, 16.38], [-3.182, 4.513, 16.614], [-5.282, 10.77, 16.715], [-1.086, 1.628, 17.004], [-6.036, 8.212, 17.918], [0.577, 10.268, 18.076], [1.003, 6.232, 18.344], [-5.394, 4.006, 18.338], [-8.027, 4.162, 19.444], [-1.605, 6.412, 19.418], [0.37, 3.475, 19.635], [-1.755, 9.897, 19.651], [-5.153, 6.35, 19.93], [1.404, 8.462, 20.039], [-5.32, 9.897, 20.118], [-3.173, 3.467, 20.16], [-5.81, 3.6, 21.229], [0.672, 5.797, 21.18], [-0.919, 8.073, 21.678], [-7.441, 5.923, 21.638], [-1.379, 1.739, 22.798], [-3.549, 8.35, 22.753], [-1.661, 5.438, 22.805], [-3.759, 11.844, 22.967], [1.524, 3.98, 23.155], [-0.68, 10.369, 23.232], [1.356, 7.454, 23.477], [-5.234, 5.392, 23.384], [-7.809, 5.437, 24.654], [-1.234, 7.641, 24.546]]}, "structure_relaxed_in_r2scan": {"lattice_angstrom": [[4.319, 8.638, 0.0], [-8.638, 4.319, 0.0], [-1.643, -3.418, 40.351]], "species": ["Pd", "Pd", "Bi", "Bi", "Bi", "Bi", "Bi", "Bi", "Bi", "Bi", "Pd", "Pd", "Pd", "Pd", "In", "Pd", "In", "In", "In", "As", "As", "As", "As", "As", "In", "In", "In", "In", "In", "As", "As", "As", "As", "As", "In", "In", "In", "In", "In", "As", "As", "As", "As", "As", "In", "In", "In", "In", "In", "As", "As", "As", "As", "As", "In", "In", "In", "In", "In", "As", "As", "As", "As", "As", "In", "In", "In", "In", "In", "As", "As", "As", "As", "As", "In", "In", "In", "In", "In", "As", "As", "As", "As", "As", "In", "In", "In", "In", "In", "As", "As", "As", "As", "As", "In", "In", "In", "In", "In", "In", "Bi", "Pd", "Pd", "Pd", "Pd", "Bi", "Bi", "Bi", "Bi", "Bi", "Bi", "Bi", "Bi", "Pd", "Pd", "Pd", "Pd", "Bi", "Bi", "Bi", "Bi", "Bi", "Bi", "Bi", "Bi", "Pd", "Pd", "Pd", "Pd", "Bi", "Bi", "Bi", "Bi", "Bi", "Bi", "Bi", "Bi", "Pd", "Pd"], "cartesian_positions_angstrom": [[0.849, 7.034, -15.671], [-5.606, 4.811, -15.377], [-1.878, 6.91, -14.729], [-2.036, 10.732, -14.368], [-8.205, 5.054, -14.086], [0.347, 4.051, -13.965], [3.138, 6.413, -13.727], [0.844, 9.265, -13.765], [-5.151, 7.177, -13.714], [-3.345, 4.085, -13.693], [0.313, 6.635, -13.008], [-5.937, 4.28, -12.604], [-1.823, 8.621, -12.48], [-7.309, 6.638, -11.846], [-1.423, 2.097, -11.587], [-4.587, 9.083, -11.528], [-2.664, 10.891, -11.171], [-1.459, 6.284, -11.144], [1.86, 6.379, -10.9], [-6.565, 4.718, -10.158], [-6.605, 8.232, -9.984], [-2.184, 4.129, -9.911], [2.186, 8.744, -9.853], [-2.171, 8.573, -9.846], [-4.436, 4.377, -8.53], [-4.447, 8.545, -8.431], [-8.603, 4.296, -8.404], [-0.047, 4.286, -8.326], [0.042, 8.744, -8.328], [-0.022, 10.912, -6.872], [-4.318, 6.437, -6.861], [-4.318, 10.744, -6.91], [0.01, 2.116, -6.831], [0.002, 6.505, -6.878], [2.16, 6.478, -5.344], [-2.16, 2.16, -5.344], [-2.16, 6.478, -5.344], [-2.16, 10.797, -5.344], [-6.478, 6.478, -5.344], [2.16, 8.638, -3.818], [-2.16, 4.319, -3.818], [-2.16, 8.638, -3.818], [-6.478, 4.319, -3.818], [2.16, 4.319, -3.818], [-4.319, 8.638, -2.29], [0.0, 0.0, -2.29], [0.0, 4.319, -2.29], [0.0, 8.638, -2.29], [-4.319, 4.319, -2.29], [-4.319, 10.797, -0.764], [0.0, 2.16, -0.764], [0.0, 6.478, -0.764], [-4.319, 2.16, -0.764], [-4.319, 6.478, -0.764], [-2.16, 6.478, 0.764], [-2.16, 10.797, 0.764], [-6.478, 6.478, 0.764], [2.16, 6.478, 0.764], [-2.16, 2.16, 0.764], [-2.16, 8.638, 2.29], [-6.478, 4.319, 2.29], [2.16, 4.319, 2.29], [2.16, 8.638, 2.29], [-2.16, 4.319, 2.29], [0.0, 4.319, 3.818], [0.0, 8.638, 3.818], [-4.319, 4.319, 3.818], [-4.319, 8.638, 3.818], [4.319, 8.638, 3.818], [0.0, 6.478, 5.344], [-4.319, 2.16, 5.344], [-4.319, 6.478, 5.344], [-4.319, 10.797, 5.344], [0.0, 2.16, 5.344], [-6.491, 6.493, 6.864], [2.165, 6.465, 6.879], [-2.163, 2.164, 6.873], [-2.158, 6.504, 6.848], [-2.154, 10.786, 6.888], [-2.165, 4.355, 8.362], [-6.468, 4.336, 8.385], [2.195, 8.64, 8.394], [-2.152, 8.615, 8.417], [2.078, 4.306, 8.409], [-4.37, 8.592, 9.884], [-4.304, 4.386, 9.896], [0.046, 8.475, 9.917], [-8.594, 4.345, 9.942], [-0.091, 4.402, 9.982], [-4.243, 2.154, 11.316], [-4.435, 10.751, 11.349], [-0.05, 2.215, 11.478], [-4.283, 6.484, 11.554], [0.043, 6.468, 11.664], [-2.218, 10.128, 12.684], [-6.561, 7.047, 12.977], [-2.141, 1.547, 13.014], [-2.069, 7.313, 13.109], [2.264, 6.264, 13.255], [-4.42, 3.707, 13.671], [-7.586, 4.056, 14.084], [-4.233, 6.246, 14.282], [2.691, 8.369, 14.889], [-5.895, 8.589, 15.033], [-3.304, 2.014, 15.383], [-1.719, 10.839, 16.292], [0.274, 4.558, 16.194], [0.268, 8.006, 16.301], [-6.315, 5.872, 16.42], [-3.429, 7.971, 16.351], [-3.203, 4.552, 16.611], [-5.247, 10.801, 16.775], [-1.08, 1.633, 17.07], [-5.997, 8.249, 17.912], [0.563, 10.258, 18.099], [1.017, 6.21, 18.367], [-5.359, 4.028, 18.393], [-8.012, 4.194, 19.437], [-1.611, 6.386, 19.359], [0.404, 3.482, 19.666], [-1.734, 9.906, 19.696], [-5.139, 6.396, 19.918], [1.378, 8.444, 20.045], [-5.292, 9.913, 20.171], [-3.147, 3.46, 20.186], [-5.797, 3.626, 21.212], [0.699, 5.837, 21.167], [-0.939, 8.052, 21.686], [-7.434, 5.933, 21.658], [-1.418, 1.72, 22.708], [-3.596, 8.321, 22.69], [-1.644, 5.442, 22.747], [-3.74, 11.84, 22.958], [1.485, 3.998, 23.13], [-0.698, 10.366, 23.182], [1.362, 7.469, 23.556], [-5.199, 5.424, 23.34], [-7.799, 5.479, 24.568], [-1.294, 7.662, 24.465]]}}, {"contact_face": "(111)", "contact_strains_percent": [0.8, -4.7], "area_angstrom2": 93.3, "formula": "As40Bi32In45Pd20", "electron_barrier_eV": -0.41, "hole_barrier_eV": 0.66, "interface_energy_J_per_m2": 0.61, "k_mesh": [4, 4, 1], "largest_force_eV_per_angstrom": 0.082, "relaxation_settled": true, "thickest_mixed_layer_angstrom": 0.0, "contact_atoms": 52, "contact_atoms_over_3.6_angstrom_from_the_semiconductors": 34, "structure_from_the_learned_potential": {"lattice_angstrom": [[-8.638, -4.319, 0.0], [4.319, -8.638, 0.0], [2.298, 0.248, 40.172]], "species": ["Pd", "Pd", "Bi", "Bi", "Bi", "Bi", "Bi", "Bi", "Bi", "Bi", "Pd", "Pd", "Pd", "Pd", "In", "In", "In", "In", "In", "As", "As", "As", "As", "As", "In", "In", "In", "In", "In", "As", "As", "As", "As", "As", "In", "In", "In", "In", "In", "As", "As", "As", "As", "As", "In", "In", "In", "In", "In", "As", "As", "As", "As", "As", "In", "In", "In", "In", "In", "As", "As", "As", "As", "As", "In", "In", "In", "In", "In", "As", "As", "As", "As", "As", "In", "In", "In", "In", "In", "As", "As", "As", "As", "As", "In", "In", "In", "In", "In", "As", "As", "As", "As", "As", "In", "In", "In", "In", "In", "Pd", "Pd", "Pd", "Pd", "Bi", "Bi", "Bi", "Bi", "Bi", "Bi", "Bi", "Bi", "Pd", "Pd", "Pd", "Pd", "Bi", "Bi", "Bi", "Bi", "Bi", "Bi", "Bi", "Bi", "Pd", "Pd", "Pd", "Pd", "Bi", "Bi", "Bi", "Bi", "Bi", "Bi", "Bi", "Bi", "Pd", "Pd"], "cartesian_positions_angstrom": [[-0.896, -10.77, -15.959], [1.265, -4.397, -15.667], [-2.976, -3.731, -15.015], [-5.177, -7.085, -14.636], [1.182, -8.805, -14.496], [-5.426, -10.49, -14.402], [-6.72, -3.894, -14.192], [-2.379, -9.102, -14.211], [-0.588, -5.915, -14.041], [-0.148, -2.373, -13.801], [-0.19, -10.835, -13.246], [-4.394, -5.013, -12.976], [1.728, -4.231, -12.854], [-0.567, -8.132, -12.242], [1.73, -6.69, -11.665], [-2.628, -6.401, -11.523], [-2.537, -2.28, -11.498], [-5.947, -6.466, -11.405], [-1.607, -10.942, -11.112], [2.12, -4.432, -10.114], [2.155, -8.71, -10.017], [-2.106, -8.614, -9.975], [-2.146, -4.343, -9.902], [-6.519, -4.453, -9.793], [-4.35, -8.678, -8.492], [0.035, -4.277, -8.44], [0.042, -8.584, -8.379], [4.231, -8.64, -8.359], [-4.282, -4.34, -8.315], [0.015, -6.427, -6.889], [-0.002, -2.164, -6.873], [-4.326, -10.786, -6.897], [-4.321, -6.548, -6.895], [-4.32, -2.135, -6.876], [-2.16, -2.16, -5.344], [2.16, -6.478, -5.344], [-6.478, -6.478, -5.344], [-2.16, -10.797, -5.344], [-2.16, -6.478, -5.344], [2.16, -8.638, -3.818], [2.16, -4.319, -3.818], [-6.478, -4.319, -3.818], [-2.16, -8.638, -3.818], [-2.16, -4.319, -3.818], [0.0, -4.319, -2.29], [0.0, 0.0, -2.29], [-4.319, -8.638, -2.29], [-4.319, -4.319, -2.29], [0.0, -8.638, -2.29], [0.0, -2.16, -0.764], [-4.319, -10.797, -0.764], [-4.319, -6.478, -0.764], [-4.319, -2.16, -0.764], [0.0, -6.478, -0.764], [2.16, -6.478, 0.764], [-6.478, -6.478, 0.764], [-2.16, -10.797, 0.764], [-2.16, -6.478, 0.764], [-2.16, -2.16, 0.764], [2.16, -4.319, 2.29], [-6.478, -4.319, 2.29], [-2.16, -8.638, 2.29], [-2.16, -4.319, 2.29], [2.16, -8.638, 2.29], [4.319, -8.638, 3.818], [-4.319, -8.638, 3.818], [-4.319, -4.319, 3.818], [0.0, -8.638, 3.818], [0.0, -4.319, 3.818], [-4.319, -10.797, 5.344], [-4.319, -6.478, 5.344], [0.0, -10.797, 5.344], [0.0, -6.478, 5.344], [0.0, -2.16, 5.344], [-6.475, -6.464, 6.858], [-2.165, -10.793, 6.873], [-2.164, -6.506, 6.852], [-2.16, -2.131, 6.84], [2.161, -6.472, 6.856], [-2.145, -4.315, 8.335], [2.164, -8.628, 8.397], [-6.474, -8.629, 8.398], [-6.44, -4.321, 8.42], [-2.212, -8.638, 8.441], [-0.016, -4.346, 9.856], [-8.619, -4.313, 9.9], [-0.012, -8.704, 9.885], [-4.238, -4.325, 9.892], [-4.381, -8.596, 9.986], [-0.004, -6.475, 11.396], [-0.058, -2.213, 11.439], [-4.273, -2.196, 11.463], [-4.336, -10.836, 11.512], [-4.289, -6.416, 11.545], [-6.511, -5.778, 12.795], [-2.108, -10.454, 12.907], [-2.192, -1.328, 12.865], [-2.135, -6.971, 12.997], [2.172, -7.086, 13.016], [0.106, -5.462, 13.739], [-3.75, -12.416, 13.948], [-0.053, -2.487, 14.096], [-1.842, -8.758, 14.863], [2.056, -4.158, 15.318], [0.009, -10.686, 15.744], [-6.244, -4.914, 15.784], [-1.382, -4.275, 15.81], [0.373, -7.244, 15.91], [-1.189, -0.636, 15.965], [-3.664, -10.508, 16.106], [-3.451, -7.017, 16.338], [0.666, -2.363, 17.154], [-1.495, -8.765, 17.574], [0.614, -5.12, 17.721], [-5.976, -2.961, 17.843], [-3.9, -4.668, 18.908], [2.588, -6.838, 18.872], [-5.874, -7.651, 18.891], [0.604, -9.828, 19.116], [-7.57, -4.726, 19.329], [-1.054, -6.698, 19.403], [-0.852, -3.268, 19.442], [-3.096, -9.82, 19.638], [-5.382, -2.892, 20.648], [1.164, -4.964, 20.605], [1.016, -7.784, 21.08], [-5.498, -5.735, 21.017], [-3.537, -7.446, 22.206], [-1.314, -0.86, 22.141], [-5.443, -10.338, 22.352], [-3.369, -3.96, 22.36], [-7.046, -7.392, 22.68], [-0.656, -9.486, 22.572], [-0.492, -5.982, 22.76], [-6.934, -3.89, 22.812], [-4.984, -5.619, 23.976], [1.504, -7.603, 23.947]]}, "structure_relaxed_in_r2scan": {"lattice_angstrom": [[-8.638, -4.319, 0.0], [4.319, -8.638, 0.0], [2.334, 0.256, 40.136]], "species": ["Pd", "Pd", "Bi", "Bi", "Bi", "Bi", "Bi", "Bi", "Bi", "Bi", "Pd", "Pd", "Pd", "Pd", "In", "In", "In", "In", "In", "As", "As", "As", "As", "As", "In", "In", "In", "In", "In", "As", "As", "As", "As", "As", "In", "In", "In", "In", "In", "As", "As", "As", "As", "As", "In", "In", "In", "In", "In", "As", "As", "As", "As", "As", "In", "In", "In", "In", "In", "As", "As", "As", "As", "As", "In", "In", "In", "In", "In", "As", "As", "As", "As", "As", "In", "In", "In", "In", "In", "As", "As", "As", "As", "As", "In", "In", "In", "In", "In", "As", "As", "As", "As", "As", "In", "In", "In", "In", "In", "Pd", "Pd", "Pd", "Pd", "Bi", "Bi", "Bi", "Bi", "Bi", "Bi", "Bi", "Bi", "Pd", "Pd", "Pd", "Pd", "Bi", "Bi", "Bi", "Bi", "Bi", "Bi", "Bi", "Bi", "Pd", "Pd", "Pd", "Pd", "Bi", "Bi", "Bi", "Bi", "Bi", "Bi", "Bi", "Bi", "Pd", "Pd"], "cartesian_positions_angstrom": [[-0.908, -10.763, -15.949], [1.32, -4.432, -15.711], [-2.988, -3.708, -15.074], [-5.181, -7.156, -14.676], [1.181, -8.827, -14.502], [-5.389, -10.513, -14.386], [-6.682, -3.916, -14.253], [-2.349, -9.084, -14.193], [-0.648, -5.923, -14.112], [-0.179, -2.371, -13.84], [-0.197, -10.875, -13.213], [-4.354, -5.091, -13.037], [1.673, -4.22, -12.868], [-0.506, -8.107, -12.264], [1.755, -6.68, -11.679], [-2.59, -6.42, -11.516], [-2.453, -2.282, -11.556], [-5.885, -6.476, -11.41], [-1.657, -10.872, -11.106], [2.114, -4.424, -10.1], [2.158, -8.709, -10.002], [-2.133, -8.582, -9.902], [-2.151, -4.339, -9.895], [-6.53, -4.43, -9.811], [-4.376, -8.682, -8.476], [0.028, -4.267, -8.445], [0.048, -8.583, -8.378], [4.238, -8.637, -8.358], [-4.296, -4.334, -8.342], [0.015, -6.422, -6.873], [-0.003, -2.161, -6.851], [-4.328, -10.785, -6.87], [-4.327, -6.533, -6.881], [-4.319, -2.136, -6.867], [-2.16, -2.16, -5.344], [2.16, -6.478, -5.344], [-6.478, -6.478, -5.344], [-2.16, -10.797, -5.344], [-2.16, -6.478, -5.344], [2.16, -8.638, -3.818], [2.16, -4.319, -3.818], [-6.478, -4.319, -3.818], [-2.16, -8.638, -3.818], [-2.16, -4.319, -3.818], [0.0, -4.319, -2.29], [0.0, 0.0, -2.29], [-4.319, -8.638, -2.29], [-4.319, -4.319, -2.29], [0.0, -8.638, -2.29], [0.0, -2.16, -0.764], [-4.319, -10.797, -0.764], [-4.319, -6.478, -0.764], [-4.319, -2.16, -0.764], [0.0, -6.478, -0.764], [2.16, -6.478, 0.764], [-6.478, -6.478, 0.764], [-2.16, -10.797, 0.764], [-2.16, -6.478, 0.764], [-2.16, -2.16, 0.764], [2.16, -4.319, 2.29], [-6.478, -4.319, 2.29], [-2.16, -8.638, 2.29], [-2.16, -4.319, 2.29], [2.16, -8.638, 2.29], [4.319, -8.638, 3.818], [-4.319, -8.638, 3.818], [-4.319, -4.319, 3.818], [0.0, -8.638, 3.818], [0.0, -4.319, 3.818], [-4.319, -10.797, 5.344], [-4.319, -6.478, 5.344], [0.0, -10.797, 5.344], [0.0, -6.478, 5.344], [0.0, -2.16, 5.344], [-6.475, -6.457, 6.87], [-2.164, -10.786, 6.886], [-2.161, -6.506, 6.87], [-2.161, -2.123, 6.858], [2.161, -6.476, 6.872], [-2.15, -4.309, 8.325], [2.151, -8.622, 8.408], [-6.481, -8.622, 8.381], [-6.461, -4.31, 8.411], [-2.212, -8.637, 8.444], [-0.02, -4.322, 9.872], [-8.63, -4.301, 9.934], [-0.026, -8.697, 9.936], [-4.252, -4.32, 9.889], [-4.395, -8.6, 9.997], [-0.019, -6.446, 11.387], [-0.049, -2.193, 11.445], [-4.267, -2.209, 11.477], [-4.351, -10.812, 11.519], [-4.317, -6.409, 11.513], [-6.512, -5.773, 12.833], [-2.111, -10.513, 12.957], [-2.178, -1.324, 12.907], [-2.17, -6.902, 12.985], [2.146, -7.078, 13.031], [0.072, -5.488, 13.8], [-3.728, -12.454, 14.05], [-0.057, -2.447, 14.19], [-1.816, -8.693, 14.824], [1.995, -4.152, 15.356], [-0.038, -10.695, 15.702], [-6.22, -4.946, 15.857], [-1.408, -4.266, 15.86], [0.436, -7.295, 15.971], [-1.179, -0.628, 16.09], [-3.655, -10.468, 16.099], [-3.474, -7.04, 16.377], [0.667, -2.367, 17.212], [-1.488, -8.773, 17.534], [0.6, -5.141, 17.733], [-5.978, -2.935, 17.832], [-3.884, -4.649, 18.836], [2.626, -6.841, 18.868], [-5.883, -7.617, 18.926], [0.579, -9.8, 19.161], [-7.538, -4.71, 19.372], [-1.059, -6.736, 19.402], [-0.892, -3.286, 19.46], [-3.075, -9.821, 19.644], [-5.394, -2.927, 20.618], [1.15, -4.992, 20.542], [1.018, -7.778, 21.094], [-5.424, -5.717, 21.038], [-3.451, -7.447, 22.141], [-1.301, -0.879, 22.071], [-5.439, -10.368, 22.316], [-3.334, -3.94, 22.321], [-6.967, -7.432, 22.591], [-0.632, -9.531, 22.522], [-0.477, -5.969, 22.765], [-6.902, -3.905, 22.823], [-4.925, -5.655, 23.914], [1.533, -7.632, 23.899]]}}, {"contact_face": "(001)", "contact_strains_percent": [0.7, 0.4], "area_angstrom2": 111.9, "formula": "As48Bi47In54Pd26", "electron_barrier_eV": -0.4, "hole_barrier_eV": 0.65, "interface_energy_J_per_m2": 0.63, "rough_electron_barriers_at_the_semiconductors_upper_and_lower_faces_from_the_field_in_its_middle_eV": [-0.35, -0.46], "k_mesh": [4, 2, 1], "largest_force_eV_per_angstrom": 0.042, "relaxation_settled": true, "thickest_mixed_layer_angstrom": 0.6, "contact_atoms": 73, "contact_atoms_over_3.6_angstrom_from_the_semiconductors": 55, "structure_from_the_learned_potential": {"lattice_angstrom": [[8.638, 0.0, 0.0], [0.0, 12.957, 0.0], [-0.66, -0.228, 43.158]], "species": ["Bi", "Bi", "Bi", "Bi", "Pd", "Pd", "Pd", "Pd", "Pd", "Pd", "Bi", "Bi", "Bi", "Pd", "Bi", "Bi", "Bi", "Pd", "Bi", "In", "Pd", "In", "In", "In", "In", "In", "Pd", "As", "As", "As", "As", "As", "As", "In", "In", "In", "In", "In", "In", "As", "As", "As", "As", "As", "As", "In", "In", "In", "In", "In", "In", "As", "As", "As", "As", "As", "As", "In", "In", "In", "In", "In", "In", "As", "As", "As", "As", "As", "As", "In", "In", "In", "In", "In", "In", "As", "As", "As", "As", "As", "As", "In", "In", "In", "In", "In", "In", "As", "As", "As", "As", "As", "As", "In", "In", "In", "In", "In", "In", "As", "As", "As", "As", "As", "As", "In", "In", "In", "In", "In", "In", "As", "As", "As", "As", "As", "As", "In", "In", "In", "In", "In", "In", "Bi", "Bi", "Bi", "Bi", "Bi", "Bi", "Bi", "Bi", "Pd", "Pd", "Pd", "Pd", "Pd", "Pd", "Pd", "Pd", "Bi", "Bi", "Bi", "Bi", "Bi", "Bi", "Bi", "Bi", "Bi", "Bi", "Bi", "Bi", "Bi", "Bi", "Bi", "Bi", "Pd", "Pd", "Pd", "Pd", "Pd", "Pd", "Pd", "Pd", "Bi", "Bi", "Bi", "Bi", "Bi", "Bi", "Bi", "Bi", "Bi", "Bi", "Bi", "Bi"], "cartesian_positions_angstrom": [[5.286, 10.169, -16.112], [0.842, 10.182, -16.321], [6.929, 3.838, -16.529], [2.557, 3.79, -16.557], [4.729, 1.919, -16.192], [0.393, 1.876, -16.093], [7.364, 8.316, -16.154], [2.961, 8.425, -16.069], [6.718, 2.276, -14.192], [2.525, 2.254, -14.215], [0.283, 4.079, -13.942], [4.602, 4.162, -13.968], [3.681, 9.549, -13.527], [4.33, 6.9, -13.668], [8.578, 10.692, -13.366], [0.107, 7.442, -13.634], [4.6, 0.403, -13.768], [6.373, 8.981, -13.586], [0.272, 0.869, -13.338], [6.23, 6.75, -11.768], [0.04, 5.473, -11.504], [2.522, 6.668, -11.702], [6.272, 2.048, -11.555], [2.041, 10.763, -11.257], [2.781, 2.133, -11.563], [6.115, 10.641, -11.472], [4.373, 4.667, -11.15], [6.741, 4.308, -10.265], [1.953, 4.29, -10.229], [2.244, 13.022, -9.955], [2.174, 8.566, -9.852], [6.403, 8.581, -9.838], [6.446, -0.101, -10.019], [0.002, -0.038, -8.48], [-0.034, 8.617, -8.401], [4.318, 4.372, -8.49], [4.296, 8.641, -8.293], [4.36, 12.949, -8.366], [-0.006, 4.306, -8.316], [4.327, 2.212, -6.942], [4.315, 6.444, -6.868], [4.32, 10.818, -6.84], [-0.004, 2.093, -6.908], [-0.001, 6.48, -6.867], [0.006, 10.793, -6.902], [6.478, 10.797, -5.344], [6.478, 2.16, -5.344], [6.478, 6.478, -5.344], [2.16, 10.797, -5.344], [2.16, 2.16, -5.344], [2.16, 6.478, -5.344], [6.478, 0.0, -3.818], [6.478, 4.319, -3.818], [6.478, 8.638, -3.818], [2.16, 0.0, -3.818], [2.16, 4.319, -3.818], [2.16, 8.638, -3.818], [0.0, 8.638, -2.29], [0.0, 0.0, -2.29], [0.0, 4.319, -2.29], [4.319, 8.638, -2.29], [4.319, 0.0, -2.29], [4.319, 4.319, -2.29], [0.0, 10.797, -0.764], [0.0, 2.16, -0.764], [0.0, 6.478, -0.764], [4.319, 10.797, -0.764], [4.319, 2.16, -0.764], [4.319, 6.478, -0.764], [2.16, 6.478, 0.764], [2.16, 10.797, 0.764], [2.16, 2.16, 0.764], [6.478, 6.478, 0.764], [6.478, 10.797, 0.764], [6.478, 2.16, 0.764], [2.16, 8.638, 2.29], [2.16, 0.0, 2.29], [2.16, 4.319, 2.29], [6.478, 8.638, 2.29], [6.478, 0.0, 2.29], [6.478, 4.319, 2.29], [4.319, 4.319, 3.818], [4.319, 8.638, 3.818], [4.319, 0.0, 3.818], [0.0, 4.319, 3.818], [0.0, 8.638, 3.818], [0.0, 0.0, 3.818], [4.319, 6.478, 5.344], [4.319, 10.797, 5.344], [4.319, 2.16, 5.344], [0.0, 6.478, 5.344], [0.0, 10.797, 5.344], [0.0, 2.16, 5.344], [6.478, 2.204, 6.843], [6.478, 6.518, 6.872], [6.478, 10.735, 6.866], [2.158, 2.204, 6.843], [2.159, 6.518, 6.872], [2.158, 10.735, 6.866], [6.477, 4.36, 8.38], [2.158, 4.36, 8.38], [2.161, 12.948, 8.286], [6.479, 12.948, 8.285], [2.16, 8.624, 8.524], [6.479, 8.624, 8.525], [8.636, 4.375, 9.882], [4.317, 4.375, 9.882], [4.32, 12.926, 9.756], [0.001, 12.927, 9.755], [0.0, 8.575, 10.085], [4.319, 8.576, 10.086], [8.628, 2.116, 11.279], [4.31, 2.116, 11.279], [4.319, 10.899, 11.473], [0.001, 10.899, 11.472], [-0.006, 6.376, 11.662], [4.314, 6.376, 11.662], [2.148, 2.528, 12.747], [6.467, 2.528, 12.747], [6.479, 11.71, 12.783], [2.159, 11.71, 12.783], [2.156, 5.561, 13.067], [6.474, 5.562, 13.068], [6.476, 0.557, 15.215], [2.158, 0.558, 15.216], [0.022, 7.253, 15.564], [4.342, 7.254, 15.569], [0.026, 3.677, 15.405], [4.344, 3.677, 15.404], [6.47, 10.19, 15.458], [2.157, 10.19, 15.458], [6.502, 5.529, 15.784], [2.183, 5.53, 15.784], [-0.002, 11.946, 16.103], [4.317, 11.948, 16.108], [0.022, 5.336, 17.777], [4.342, 5.334, 17.777], [6.474, 11.649, 17.962], [2.156, 11.649, 17.963], [4.309, 0.433, 18.684], [6.506, 6.939, 18.602], [-0.01, 0.433, 18.672], [2.187, 6.939, 18.598], [6.503, 3.378, 17.857], [2.184, 3.378, 17.858], [-0.006, 9.779, 17.987], [4.313, 9.781, 18.001], [4.377, 5.079, 20.657], [6.438, 11.51, 20.774], [0.056, 5.068, 20.66], [2.116, 11.512, 20.777], [4.382, 8.616, 21.424], [6.429, 2.096, 21.324], [0.071, 8.632, 21.406], [2.114, 2.094, 21.326], [4.272, 0.221, 21.53], [6.537, 6.747, 21.449], [-0.048, 0.245, 21.514], [2.228, 6.75, 21.442], [4.394, 6.542, 23.539], [6.423, 0.074, 23.522], [0.087, 6.552, 23.432], [2.096, 0.083, 23.529], [4.254, 11.182, 23.674], [6.55, 4.691, 23.458], [-0.063, 11.165, 23.654], [2.256, 4.692, 23.441], [4.253, 1.805, 24.132], [6.564, 8.233, 24.189], [-0.077, 1.791, 24.183], [2.268, 8.245, 24.234], [4.453, 6.507, 26.577], [6.248, -0.017, 26.403], [0.222, 6.463, 26.281], [1.89, -0.029, 26.412]]}, "structure_relaxed_in_r2scan": {"lattice_angstrom": [[8.638, 0.0, 0.0], [0.0, 12.957, 0.0], [-0.591, -0.299, 43.19]], "species": ["Bi", "Bi", "Bi", "Bi", "Pd", "Pd", "Pd", "Pd", "Pd", "Pd", "Bi", "Bi", "Bi", "Pd", "Bi", "Bi", "Bi", "Pd", "Bi", "In", "Pd", "In", "In", "In", "In", "In", "Pd", "As", "As", "As", "As", "As", "As", "In", "In", "In", "In", "In", "In", "As", "As", "As", "As", "As", "As", "In", "In", "In", "In", "In", "In", "As", "As", "As", "As", "As", "As", "In", "In", "In", "In", "In", "In", "As", "As", "As", "As", "As", "As", "In", "In", "In", "In", "In", "In", "As", "As", "As", "As", "As", "As", "In", "In", "In", "In", "In", "In", "As", "As", "As", "As", "As", "As", "In", "In", "In", "In", "In", "In", "As", "As", "As", "As", "As", "As", "In", "In", "In", "In", "In", "In", "As", "As", "As", "As", "As", "As", "In", "In", "In", "In", "In", "In", "Bi", "Bi", "Bi", "Bi", "Bi", "Bi", "Bi", "Bi", "Pd", "Pd", "Pd", "Pd", "Pd", "Pd", "Pd", "Pd", "Bi", "Bi", "Bi", "Bi", "Bi", "Bi", "Bi", "Bi", "Bi", "Bi", "Bi", "Bi", "Bi", "Bi", "Bi", "Bi", "Pd", "Pd", "Pd", "Pd", "Pd", "Pd", "Pd", "Pd", "Bi", "Bi", "Bi", "Bi", "Bi", "Bi", "Bi", "Bi", "Bi", "Bi", "Bi", "Bi"], "cartesian_positions_angstrom": [[5.168, 10.324, -16.186], [0.704, 10.336, -16.329], [6.926, 3.902, -16.562], [2.48, 3.857, -16.581], [4.708, 2.008, -16.199], [0.366, 1.954, -16.125], [7.264, 8.475, -16.233], [2.85, 8.592, -16.183], [6.755, 2.23, -14.236], [2.574, 2.19, -14.286], [0.323, 3.996, -13.87], [4.634, 4.137, -14.012], [3.621, 9.475, -13.572], [4.306, 6.834, -13.592], [8.595, 10.529, -13.269], [0.057, 7.403, -13.682], [4.655, 0.353, -13.87], [6.313, 8.931, -13.654], [0.321, 0.775, -13.514], [6.244, 6.777, -11.754], [0.037, 5.527, -11.511], [2.494, 6.679, -11.643], [6.264, 2.088, -11.599], [2.161, 10.769, -11.253], [2.802, 2.152, -11.625], [5.979, 10.644, -11.542], [4.364, 4.662, -11.17], [6.76, 4.323, -10.25], [1.924, 4.274, -10.215], [2.242, 13.051, -9.966], [2.188, 8.585, -9.804], [6.415, 8.627, -9.838], [6.461, -0.088, -10.057], [-0.005, -0.038, -8.503], [-0.039, 8.612, -8.398], [4.322, 4.381, -8.528], [4.327, 8.644, -8.284], [4.381, 12.97, -8.401], [-0.016, 4.266, -8.313], [4.329, 2.223, -6.932], [4.318, 6.439, -6.856], [4.322, 10.838, -6.837], [-0.003, 2.07, -6.874], [0.0, 6.462, -6.859], [0.006, 10.795, -6.892], [6.478, 10.797, -5.344], [6.478, 2.16, -5.344], [6.478, 6.478, -5.344], [2.16, 10.797, -5.344], [2.16, 2.16, -5.344], [2.16, 6.478, -5.344], [6.478, 0.0, -3.818], [6.478, 4.319, -3.818], [6.478, 8.638, -3.818], [2.16, 0.0, -3.818], [2.16, 4.319, -3.818], [2.16, 8.638, -3.818], [0.0, 8.638, -2.29], [0.0, 0.0, -2.29], [0.0, 4.319, -2.29], [4.319, 8.638, -2.29], [4.319, 0.0, -2.29], [4.319, 4.319, -2.29], [0.0, 10.797, -0.764], [0.0, 2.16, -0.764], [0.0, 6.478, -0.764], [4.319, 10.797, -0.764], [4.319, 2.16, -0.764], [4.319, 6.478, -0.764], [2.16, 6.478, 0.764], [2.16, 10.797, 0.764], [2.16, 2.16, 0.764], [6.478, 6.478, 0.764], [6.478, 10.797, 0.764], [6.478, 2.16, 0.764], [2.16, 8.638, 2.29], [2.16, 0.0, 2.29], [2.16, 4.319, 2.29], [6.478, 8.638, 2.29], [6.478, 0.0, 2.29], [6.478, 4.319, 2.29], [4.319, 4.319, 3.818], [4.319, 8.638, 3.818], [4.319, 0.0, 3.818], [0.0, 4.319, 3.818], [0.0, 8.638, 3.818], [0.0, 0.0, 3.818], [4.319, 6.478, 5.344], [4.319, 10.797, 5.344], [4.319, 2.16, 5.344], [0.0, 6.478, 5.344], [0.0, 10.797, 5.344], [0.0, 2.16, 5.344], [6.478, 2.181, 6.863], [6.478, 6.497, 6.893], [6.478, 10.721, 6.884], [2.16, 2.181, 6.863], [2.16, 6.497, 6.893], [2.16, 10.721, 6.884], [6.479, 4.332, 8.396], [2.159, 4.333, 8.396], [2.162, 12.93, 8.31], [6.476, 12.93, 8.31], [2.159, 8.605, 8.532], [6.478, 8.605, 8.531], [8.638, 4.324, 9.929], [4.319, 4.325, 9.927], [4.319, 12.865, 9.809], [-0.0, 12.866, 9.799], [-0.001, 8.536, 10.122], [4.319, 8.54, 10.123], [8.639, 2.061, 11.314], [4.322, 2.065, 11.318], [4.314, 10.854, 11.537], [-0.003, 10.856, 11.523], [0.001, 6.331, 11.696], [4.32, 6.332, 11.692], [2.159, 2.588, 12.777], [6.484, 2.586, 12.781], [6.48, 11.694, 12.869], [2.147, 11.7, 12.873], [2.164, 5.606, 13.201], [6.479, 5.615, 13.204], [6.483, 0.6, 15.24], [2.174, 0.606, 15.243], [0.023, 7.349, 15.556], [4.342, 7.346, 15.57], [0.018, 3.71, 15.516], [4.34, 3.72, 15.509], [6.485, 10.021, 15.442], [2.176, 10.021, 15.443], [6.504, 5.595, 15.891], [2.175, 5.594, 15.888], [0.009, 11.918, 15.958], [4.326, 11.916, 15.968], [0.02, 5.426, 17.819], [4.337, 5.434, 17.805], [6.49, 11.725, 17.807], [2.167, 11.724, 17.808], [4.324, 0.432, 18.634], [6.499, 7.004, 18.652], [0.002, 0.435, 18.628], [2.181, 7.005, 18.656], [6.495, 3.443, 17.921], [2.18, 3.446, 17.926], [0.014, 9.838, 17.965], [4.33, 9.842, 18.002], [4.355, 5.112, 20.681], [6.456, 11.558, 20.679], [0.044, 5.098, 20.706], [2.139, 11.568, 20.68], [4.369, 8.675, 21.37], [6.448, 2.183, 21.314], [0.042, 8.696, 21.382], [2.13, 2.178, 21.305], [4.294, 0.268, 21.467], [6.511, 6.798, 21.473], [-0.033, 0.27, 21.462], [2.222, 6.807, 21.474], [4.368, 6.542, 23.438], [6.439, 0.037, 23.399], [0.058, 6.564, 23.342], [2.123, 0.034, 23.404], [4.286, 11.138, 23.618], [6.522, 4.679, 23.48], [-0.047, 11.125, 23.614], [2.218, 4.68, 23.468], [4.262, 1.774, 24.113], [6.529, 8.223, 24.184], [-0.062, 1.752, 24.161], [2.25, 8.262, 24.184], [4.422, 6.557, 26.669], [6.286, 0.026, 26.274], [0.201, 6.552, 26.187], [1.95, 0.008, 26.283]]}}], "notes_on_the_results": {"notes": ["at electron barriers under 0.11 eV the Fermi level is inside r²SCAN's own conduction band, whose electrons may hold the barrier up", "the search could add or remove atoms at the chemical potentials given, as if from a reservoir, and the interface energy includes what that gained; had the two crystals been their only source, with pure elements left over, the same cells would give 0.84 J/m², or less if those elements reacted in turn"]}, "run_times": ["structure search with the learned potential PET-MAD, 7 runs (106 to 175 atoms): 428 to 880 s each on 16 vCPUs (AMD EPYC, Intel Xeon).", "r²SCAN relaxation in our DFT code, 2 runs (163 to 175 atoms): 266 to 326 s each on 60 vCPUs (AMD EPYC, Intel Xeon).", "r²SCAN single point in our DFT code (163 atoms): 461 s on 60 vCPUs (Intel Xeon).", "r²SCAN relaxation in our DFT code, 2 runs (137 to 139 atoms): 175 to 199 s each on 16 vCPUs (AMD EPYC, Intel Xeon).", "r²SCAN single point in our DFT code, 3 runs (137 to 175 atoms): 171 to 718 s each on 60 vCPUs (AMD EPYC, Intel Xeon)."]}